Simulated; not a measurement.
{"formula": "Ti3Pd4In", "space_group": "Pmma", "property": "orbital make-up of the electronic states", "method": {"name": "r²SCAN, with Löwdin's projections of the states", "program": "our DFT code", "known_error": "In our tests on 61 crystals, our DFT code and VASP agreed within 0.05 eV on a centre and 1 point on a share nine times in ten, but another choice of orbitals often changes a share by 10 to 60% of itself, and typically moves a centre by 0.1 eV, or by 0.3 for an early metal's d and 0.7 for a metal's p."}, "notes": ["Our DFT code projects the states on free atoms' orbitals, made orthogonal by Löwdin's method, and our own script averages over energy, so counts and shares are approximate.", "A shell's centre is the mean energy of the middle 80% of its filled states, over all its element's atoms, and its marks are the means around their 10% and 90% points. Its count includes its share of the bonds, so a formally empty shell has one too.", "Energies are from the Fermi level, and states are counted down to −12 eV, or −17 for Ti 3d, In 5s and In 5p. A shell may have gaps between its marks, so its centre is a mean and needn't be a level. Weight in a distant band can pull a mark far out, and the centre too.", "Densities of states are of both spins, and are converged to about 5%, except beside narrow peaks and in dips. Those at the Fermi level are averaged over about 0.1 eV, so beside a steep edge they take in its tail.", "The rest of the states lies in shells that aren't named, such as most elements' outer s, or in no orbital, as between the atoms. Most metals' empty p shells aren't projected on, so their neighbours' counts and shares take in part of that weight.", "These states are calculated without spin–orbit coupling, which would split In 5p.", "The remaining notes are on the crystal's structure and ground state.", "r²SCAN can give a metal moments that are too large, or that the real one lacks, and can choose the wrong order."], "caution": "The crystal's structure or ground state is in some doubt; see the notes after the results.", "values": {"filled_shells": {"Ti 3d": {"electrons_per_atom": 2.8, "centre_eV": -1.97, "lower_mark_eV": -4.8, "upper_mark_eV": -0.2}, "Pd 4d": {"electrons_per_atom": 9.2, "centre_eV": -3.84, "lower_mark_eV": -5.1, "upper_mark_eV": -2.3}, "In 5s": {"electrons_per_atom": 1.2, "centre_eV": -6.67, "lower_mark_eV": -8.3, "upper_mark_eV": -2.0}, "In 5p": {"electrons_per_atom": 2.6, "centre_eV": -3.36, "lower_mark_eV": -5.7, "upper_mark_eV": -0.7}}, "states_at_the_fermi_level_per_eV_per_atom": 0.66, "mean_states_per_eV_per_atom_in_ranges_from_the_fermi_level": {"−1.5 to 0 eV": 0.64, "−0.3 to 0 eV": 0.68, "0 to 0.3 eV": 0.86, "0 to 1.5 eV": 1.09}, "shares_at_the_fermi_level_percent": {"Ti 3d": 65, "Pd 4d": 17, "In 5p": 6, "the rest": 11}, "states_at_the_fermi_level_per_eV_per_atom_of_its_element": {"Ti 3d": 1.15, "Pd 4d": 0.23, "In 5s": 0.021, "In 5p": 0.3}}, "structure": {"cell": {"a": 9.237, "b": 5.81, "c": 4.771}, "sites": [["Ti", "2a", 0, 0, 0], ["Ti", "2e", 0.25, 0, 0.3985], ["Ti", "2f", 0.25, 0.5, 0.4107], ["Pd", "4h", 0, 0.2429, 0.5], ["Pd", "4k", 0.25, 0.2423, 0.8845], ["In", "2b", 0, 0.5, 0]], "relaxed_in": "r²SCAN", "starting_structure": "a calculated one from the Alexandria database"}, "ground_state": {"method": "r²SCAN", "program": "our DFT code", "energy_above_hull_meV_per_atom": 38, "magnetic_order": "ferromagnetic", "kind_of_order_is_decided_in_this_method": false}, "notes_on_the_results": {"notes": ["Within 1.5 eV of the Fermi level the density of states, per eV and atom and averaged over about 0.1 eV, is highest (1.24) at +0.75 eV. Within 1.5 eV of the Fermi level it is lowest (0.49) at −1.30 eV.", "The remaining notes are on the crystal's structure and ground state.", "The magnetic order is undecided, since the lowest states are too close to rank with confidence."]}, "run_times": {"this_property": ["Our DFT code, r²SCAN single point with density of states (16 atoms, 192 k-points, 1,176-point k-mesh for the density of states, spin-polarised): 1.9 min on 16 vCPUs (AMD EPYC)."]}}